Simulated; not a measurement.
{"formula": "LiPaSe3", "space_group": "C2/c", "property": "Bader charges", "method": {"name": "r²SCAN+rVV10, with Bader's analysis of the density", "program": "our DFT code", "known_error": "In our tests on over 100 crystals, our DFT code's and VASP's mean charges of an element differed by 0.01 e in the median, and by about 0.3 e at most, in perchlorates, where our DFT code's match a calculation with all the electrons."}, "notes": ["Sites are numbered by element in the order of the structure's list, and are given only where an element's atoms differ by 0.05 e or more.", "A Bader charge is not an oxidation state: in a salt it's usually smaller, and in an alloy it also counts how the atoms share the space.", "Our own script averages the atoms' charges, and gives any maximum of the density on a bond between two like atoms of a non-metal or metalloid to those atoms.", "The values leave out spin–orbit coupling.", "The remaining notes are on the crystal's structure and ground state.", "Few compounds of Pa have been made, so a missing competing phase is likelier than usual.", "The gap in r²SCAN+rVV10 is typically 20 to 30% too narrow, by our tests.", "With spin–orbit coupling a gap in r²SCAN+rVV10 is usually too narrow, so it needn't be nearer the real one than the gap without."], "structure": {"cell": {"a": 12.613, "b": 12.231, "c": 7.159, "beta": 99.63}, "sites": [["Li", "4e", 0, 0.0909, 0.25], ["Li", "4e", 0, 0.7457, 0.25], ["Pa", "8f", 0.2443, 0.4183, 0.0048], ["Se", "8f", 0.1215, 0.2453, 0.0964], ["Se", "8f", 0.1278, 0.0726, 0.6373], ["Se", "8f", 0.1278, 0.424, 0.6467]], "relaxed_in": "r²SCAN+rVV10", "starting_structure": "a calculated one from the Open Quantum Materials Database"}, "values": {"mean_charges_e": {"Li": 0.91, "Pa": 2.17, "Se": -1.02}, "charges_of_unlike_sites_e": {"Se1": -1.06, "Se2": -1.09, "Se3": -0.93}, "mean_basin_volumes_Å3": {"Li": 4.1, "Pa": 19.8, "Se": 37.2}}, "ground_state": {"method": "r²SCAN+rVV10", "program": "our DFT code", "energy_above_hull_meV_per_atom": 33, "magnetic_order": "none"}, "run_times": {"this_property": ["Our DFT code, r²SCAN+rVV10 single point with Bader charges (20 atoms, 72 k-points): 62 s on 16 vCPUs (Intel Xeon)."]}}